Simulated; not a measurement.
{"formula": "CaMg(PO4)F", "space_group": "C2/c", "property": "Seebeck coefficient against doping and temperature", "of": {"carriers": "electrons"}, "method": {"name": "Boltzmann equation at a constant relaxation time, on r²SCAN's bands with spin–orbit coupling", "program": "The DFT code and BoltzTraP2 26.3.1", "known_error": "In our only tests with gaps over 1 eV in r²SCAN, on three oxides and TiCoSb, whose gaps reach 2.2 eV, it fell short of all 14 measured coefficients, typically by a third."}, "notes": ["BoltzTraP2 interpolated the bands from 190 k-points that symmetry leaves distinct, and misses further points near the edges by about 1 meV.", "Each mass is that of one parabolic band with as many electrons and the same conductivity or Seebeck coefficient.", "The values without an axis are for grains of all orientations side by side. In so low a symmetry the axes are the conductivity's principal ones, which are found anew at each doping and temperature.", "While one sign of carrier conducts, the coefficient depends on how the relaxation time changes with energy, and not on its length. The second set of values has scattering in proportion to the density of states, which in doped crystals missed measurements by more, nearly always falling short, and sometimes had the wrong sign.", "The highest power factor is sought among the dopings of 10¹⁷ to 10²¹ per cm³ that give the coefficient the carriers' own sign, and leave the Fermi level within 0.5 eV of the gap.", "Doping only moves the Fermi level in the static crystal's bands, which is crude at 10²¹ per cm³. Phonon drag and polarons are left out, and whether the crystal can be so doped or so heated isn't calculated.", "The remaining notes are on the crystal's structure and ground state.", "The gap in r²SCAN is typically 20 to 30% too narrow, by our tests."], "caution": "Some of these results are doubtful; see the notes after them.", "structure": {"cell": {"a": 6.517, "b": 8.733, "c": 6.918, "beta": 112.48}, "sites": [["Ca", "4e", 0, 0.337, 0.25], ["Mg", "4a", 0, 0, 0], ["P", "4e", 0, 0.679, 0.25], ["O", "8f", 0.1083, 0.2197, 0.6312], ["O", "8f", 0.1707, 0.4279, 0.9097], ["F", "4e", 0, 0.0838, 0.25]], "relaxed_in": "r²SCAN", "starting_structure": "a calculated one from the Materials Project"}, "values": {"net_doping_per_cm3": [1e+18, 1e+19, 1e+20, 1e+21], "seebeck_coefficient_microvolt_per_K": {"300 K": [-407, -216, -70, null], "600 K": [-498, -302, -127, null], "900 K": [-551, -354, -169, null]}, "seebeck_coefficient_with_scattering_by_density_of_states_microvolt_per_K": {"300 K": [-358, -173, -45, null], "600 K": [-448, -254, -89, null], "900 K": [-500, -304, -125, null]}, "seebeck_coefficient_by_axis_microvolt_per_K": {"best conducting": {"300 K": [-408, -217, -71, null], "600 K": [-499, -303, -129, null], "900 K": [-553, -356, -172, null]}, "second": {"300 K": [-407, -216, -70, null], "600 K": [-497, -302, -127, null], "900 K": [-550, -354, -169, null]}, "third": {"300 K": [-406, -216, -69, null], "600 K": [-496, -300, -125, null], "900 K": [-548, -351, -166, null]}}, "conductivity_over_relaxation_time_1e18_per_ohm_m_s": {"300 K": [0.054, 0.54, 5.2, null], "600 K": [0.053, 0.53, 5.1, null], "900 K": [0.051, 0.51, 5.0, null]}, "conductivity_over_relaxation_time_by_axis_1e18_per_ohm_m_s": {"best conducting": {"300 K": [0.063, 0.63, 6.1, null], "600 K": [0.062, 0.62, 6.0, null], "900 K": [0.06, 0.6, 5.9, null]}, "second": {"300 K": [0.051, 0.51, 4.9, null], "600 K": [0.05, 0.5, 4.8, null], "900 K": [0.048, 0.48, 4.7, null]}, "third": {"300 K": [0.049, 0.48, 4.6, null], "600 K": [0.047, 0.47, 4.5, null], "900 K": [0.045, 0.45, 4.3, null]}}, "fermi_level_above_the_conduction_band_bottom_eV": {"300 K": [-0.06, 0.01, 0.15, null], "600 K": [-0.17, -0.04, 0.13, null], "900 K": [-0.3, -0.12, 0.1, null]}, "conductivity_mass_in_electron_masses": {"300 K": [0.52, 0.52, 0.54, null], "600 K": [0.53, 0.53, 0.55, null], "900 K": [0.55, 0.55, 0.57, null]}, "seebeck_mass_in_electron_masses": {"300 K": [0.51, 0.51, 0.52, null], "600 K": [0.52, 0.52, 0.52, null], "900 K": [0.52, 0.52, 0.53, null]}, "highest_power_factor_over_relaxation_time_1e10_W_per_m_K2_s": {"300 K": 3.0, "600 K": 8.2, "900 K": 15}, "doping_at_that_power_factor_per_cm3": {"300 K": 3e+19, "600 K": 9e+19, "900 K": 2e+20}, "seebeck_coefficient_at_that_power_factor_microvolt_per_K": {"300 K": -130, "600 K": -134, "900 K": -138}, "gap_of_these_bands_eV": 6.59}, "ground_state": {"method": "r²SCAN", "program": "dft", "energy_above_hull_meV_per_atom": 0, "magnetic_order": "none"}, "notes_on_the_results": {"notes": ["The bands have a gap of 6.59 eV, against a gap of 6.59 eV without spin–orbit coupling.", "Within 0.3 eV of their bottom, the conduction bands have minima at Γ (one valley).", "A null Seebeck coefficient at one doping is where the Fermi level would lie over 0.5 eV beyond the gap, which wasn't calculated."]}, "run_times": {"this_property": ["r²SCAN+SOC single point with band energies, 3 runs (16 atoms, 48 k-points): from 15 s (bands at 40 k-points) to 26 s (bands at 102 k-points) on 16 vCPUs (AMD EPYC), summing to 65 s.", "BoltzTraP2, band interpolation and Boltzmann transport (16 atoms, 10 bands, 190 irreducible k-points): 7 s on 4 vCPUs (AMD EPYC).", "BoltzTraP2, band interpolation and search for valleys (16 atoms, 10 bands, 190 irreducible k-points): 4 s on 4 vCPUs (AMD EPYC).", "Together these used 18 vCPU-minutes."]}}